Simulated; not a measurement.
{"fragment": "MoOCl4", "formula": "MoOCl4", "covered_by": "Cl*, 9 in the cell, or 8.0 a nm²", "face": "Mo(110)", "about": "Part of a network of reactions for the thermal atomic layer deposition of Mo on itself. The slab was cut from the crystal at rev-vdW-DF2's lattice (a = 3.149 Å), and is 6.7 Å thick, with its lowest 50% of atoms held. In rev-vdW-DF2's tests of this slab with Cl, CO and an adatom, a finer k-mesh than the energies' moved an energy of adsorption by up to 0.03 eV (1.5%), a wider cell (where the site was the same) by 0.02 eV (0.8%), and more held layers by 0.02 eV (0.9%), where the percentages are of those energies' mean size. ", "method": "Plane-wave PAW DFT in our DFT code. rev-vdW-DF2 made the structures and vibrations, from starts that learned potentials proposed, and r²SCAN+rVV10, optB88-vdW and RPBE are single points on those structures. optB88-vdW is close kin to rev-vdW-DF2, so their agreement shows little. RPBE has no dispersion, so it binds large fragments too weakly, to the slab and to each other. A star marks what is adsorbed. Energies are electronic, with no zero-point energy unless they say so. PET-MAD ran with D3 dispersion. The slab is Mo64, with its lowest 32 atoms held, in a cell of 1.12 nm² by 27.5 Å, with a dipole correction. Its k-mesh is 2×2 shifted for structures and 3×3 for energies, which are extrapolated from a Gaussian smearing of 0.2 eV. Each energy had a search for lower electronic states. rev-vdW-DF2's also tested for a magnet, and the other methods have spin only where it found one. In a bond or a structure the slab's atoms are marked (s) and the layer's (l), and z is from the slab's highest atom under the layer alone. Atoms count as bonded within 1.22 times the sum of their covalent radii plus 0.1 Å, and hollows of different stacking aren't told apart. Wavenumbers are with the slab held still, so by the reduced mass the stretch of a bond to one of its atoms is too low, by up to about half where that atom is much the lighter. The layer is held still too, so the stretch of a heavy atom's bond to one of its light atoms can be several times too low. The layer's copies are spectators, and whatever the equation names is added to them. Every structure has that same count, which stay whole on the slab but are arranged anew, and its energy is taken against the layer alone, as its own search arranged it, which needn't be the lowest way. What is added can squeeze the spectators into the rest of a small cell, which can cost more than on a wide face at this coverage. Only a metal atom that is added, bare or in a complex, may bond to spectators, and not if one of its ligands is their like. Any other bond to one counts as another species, and so as another step. Whether such a layer would form, or last at a process's temperature, isn't tested here.", "the_layer_alone_in_rev-vdW-DF2": {"copies_by_their_bonds": {"Cl to 3 Mo": 8, "Cl to 4 Mo": 1}}, "known_errors": ["Against 9 binding energies of H, O and small molecules on Ru, Rh and Ir, derived from measurements, the mean absolute error was 0.33 eV (29% of the mean size) in rev-vdW-DF2, 0.49 (43%) in r²SCAN+rVV10, 0.33 (29%) in optB88-vdW and 0.29 (25%) in RPBE. In rev-vdW-DF2, all of them were too strong. RPBE's error is mostly that of NH₃ and two alkanes, which it binds too weakly or not at all. In rev-vdW-DF2, 7 differences between them of over 0.2 eV (0.61 on average) were 25% off, and 100% had the right sign. So rev-vdW-DF2 missed our pass mark (0.2 eV and 25%, with differences under 50% off and 85% right in sign). Trends between faces are barely tested. No measured case had a halogen, a precursor or a large ligand, or was on Mo or a compound.", "In all 26 whole reactions that were checked against tabulated enthalpies (of metal halides, carbonyls and RuO₄), all four methods put the way from the gaseous precursor to the film too far uphill, by a mean 1.6 to 1.9 eV a molecule (47% to 57% of the mean size). Their spread doesn't show this error, and how it's shared among the steps is unknown.", "That check is of clean faces. Among spectators only two values were checked, water's binding among O on Ru and CO's barrier to burning among O on Rh (with 0.44 of a layer, against the measured 0.5), and the mean absolute error was 0.18 eV (20% of the mean size) in rev-vdW-DF2, 0.33 (37%) in r²SCAN+rVV10, 0.18 (21%) in optB88-vdW and 0.27 (30%) in RPBE. These are too few for a pass.", "A lower arrangement may exist. A fragment that is no step's reactant has seldom had such a start.", "Of 161 random states and tops on covered faces, a search twice as long from another seed found one lower by over 0.1 eV for 29 (18%), by 1.12 eV at most, and only a higher one for 25. It found one for 1 of the 2 that had none.", "In 14 random cases with no spin in the narrower cells, VASP's r²SCAN+rVV10 gave the saddles' heights over their two ends within 0.008 eV of this program's on average (1.0% of their mean size), and 0.04 eV at worst."], "search": "The learned potential PET-MAD relaxed 56 starts, and then 32 changes to the lowest. The starts brought the free molecule down onto the layer or into a hole in it, or took its poses from the clean face, so a lower form may lie behind a barrier. One more had DFT's state on the clean face, held while the spectators settled. Some were set aside, as it broke up (1 start); it bonded to a spectator (1 start). Another learned potential relaxed the lowest again. DFT relaxed 8 of the proposed structures. The given state is from one that was taken from the path of a step.", "reaction": "MoOCl4(g) → MoOCl4*", "its_energy_eV": {"covered": {"rev-vdW-DF2": -1.33, "r²SCAN+rVV10": -2.03, "optB88-vdW": -1.43, "RPBE": 0.83, "range": "2.86 eV, 204% of their mean size (0.70 eV without RPBE)", "signs": "differ, but only by RPBE's"}, "clean": {"rev-vdW-DF2": -6.07, "r²SCAN+rVV10": -6.79, "optB88-vdW": -5.98, "RPBE": -3.88}}, "rise_from_the_clean_face_eV": {"rev-vdW-DF2": 4.74, "r²SCAN+rVV10": 4.76, "optB88-vdW": 4.55, "RPBE": 4.71, "range": "0.21 eV, 4% of their mean size (0.21 eV without RPBE)", "signs": "agree"}, "in_rev-vdW-DF2": {"bonded": "Cl to 1 Mo; O to 3 Mo", "bonded_on_the_clean_face": "Mo to 4 Mo; Cl to 3 Mo (×2); Cl to 2 Mo; O to 3 Mo", "bonds_to_the_slab_Å": {"Cl4–Mo(s)": [2.49], "O6–Mo(s)": [2.15, 2.18, 2.18]}, "own_bonds_Å": {"Mo1–Cl2": 2.32, "Mo1–Cl3": 2.26, "Mo1–Cl4": 2.5, "Mo1–Cl5": 2.26, "Mo1–O6": 2.02}, "bader_charge_e": -1.22, "bader_charges_e": {"Mo1": 1.79, "Cl2": -0.49, "Cl3": -0.42, "Cl4": -0.56, "Cl5": -0.42, "O6": -1.13}, "work_function_eV": {"the_layer_alone": 4.59, "with_it": 5.44}, "moment_of_the_cell_μB": 1.95, "wavenumbers_cm-1": "49 50 59 94 106 108 129 138 149 175 214 264 335 335 380 398 402 469", "to_the_nearest_spectators_Å": ["Cl4–Cl(l) 3.11", "Cl4–Cl(l) 3.33", "Cl4–Cl(l) 3.33"], "structure_Å": "Mo1 0.00 0.00 3.22; Cl2 1.69 -1.20 4.26; Cl3 0.54 1.85 4.40; Cl4 -1.86 1.32 2.20; Cl5 -1.57 -1.11 4.41; O6 0.34 -0.24 1.24; Mo(s) -1.97 1.40 -0.29; Mo(s) -0.99 -1.06 -0.27; Mo(s) 1.74 -1.23 -0.06; Mo(s) 0.67 1.29 -0.27; Cl(l) -4.35 3.08 1.67; Cl(l) -4.73 -0.26 1.66; Cl(l) -1.33 4.56 1.66"}, "notes": ["MoOCl4* is bound differently on the clean face (Mo to 4 Mo; Cl to 3 Mo (×2); Cl to 2 Mo; O to 3 Mo), so the two faces' values are of unlike states."], "doubts": ["Some of these results are doubtful; see the notes after them."], "notes_on_the_results": {"doubts": ["In rev-vdW-DF2 1 of 8 starts of MoOCl4* didn't stay as they were. The lowest of those became MoOCl3* + Cl*, 0.20 eV above the given state, which may be short-lived.", "In rev-vdW-DF2 2 of 4 starts of MoOCl4* on the clean face didn't stay as they were. The lowest of those became MoOCl2* + 2 Cl*, 1.17 eV below the given state, which may be short-lived.", "On PET-MAD 63 of 64 starts of MoOCl4* on the clean face broke up, so it may split as it lands. Its state is only the lowest that stayed whole."]}, "run_times": ["a search for a fragment's layers with the learned potential PET-MAD (80 atoms): 1,005 s on 16 vCPUs (AMD EPYC).", "anneals by molecular dynamics, and relaxations with a learned potential, and not DFT (73 atoms): 76 s on one shared H100.", "relaxations with a learned potential, and not DFT, 2 runs (73 to 79 atoms): 2 s each on one shared H100.", "rev-vdW-DF2 relaxation of a slab in our DFT code, 13 runs (73 to 79 atoms): 45 to 589 s each on 16 vCPUs (AMD EPYC).", "rev-vdW-DF2 single point on a slab in our DFT code, with a search for lower electronic states, 4 runs (73 to 79 atoms): 24 to 374 s each on 16 vCPUs (AMD EPYC).", "a search for a fragment's poses with the learned potential PET-MAD (70 atoms): 375 s on 16 vCPUs (AMD EPYC).", "a search for a fragment's poses among spectators with the learned potential PET-MAD, 2 runs (79 atoms): 235 to 483 s each on 16 vCPUs (AMD EPYC).", "a search for spectators' places around a held fragment with the learned potential PET-MAD (79 atoms): 159 s on 16 vCPUs (Intel Xeon).", "r²SCAN+rVV10 single point on a slab in our DFT code, with a search for lower electronic states, 2 runs (73 to 79 atoms): 129 to 575 s each on 16 vCPUs (AMD EPYC).", "optB88-vdW single point on a slab in our DFT code, with a search for lower electronic states, 2 runs (73 to 79 atoms): 62 to 421 s each on 16 vCPUs (AMD EPYC).", "RPBE single point on a slab in our DFT code, with a search for lower electronic states, 2 runs (73 to 79 atoms): 37 to 321 s each on 16 vCPUs (AMD EPYC, Intel Xeon).", "rev-vdW-DF2 force constants of an adsorbate by finite differences in our DFT code (79 atoms): 1,488 s on 16 vCPUs (AMD EPYC)."]}